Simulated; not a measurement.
{"formula": "YScRu", "space_group": "I4mm", "property": "orbital make-up of the electronic states", "method": {"name": "r²SCAN, with Löwdin's projections of the states", "program": "our DFT code", "known_error": "In our tests on 61 crystals, our DFT code and VASP agreed within 0.05 eV on a centre and 1 point on a share nine times in ten, but another choice of orbitals often changes a share by 10 to 60% of itself, and typically moves a centre by 0.1 eV, or by 0.3 for an early metal's d and 0.7 for a metal's p."}, "notes": ["Our DFT code projects the states on free atoms' orbitals, made orthogonal by Löwdin's method, and our own script averages over energy, so counts and shares are approximate.", "A shell's centre is the mean energy of the middle 80% of its filled states, over all its element's atoms, and its marks are the means around their 10% and 90% points. Its count includes its share of the bonds, so a formally empty shell has one too.", "Energies are from the Fermi level, and states are counted down to −12 eV, or −17 for Y 4d and Sc 3d. A shell may have gaps between its marks, so its centre is a mean and needn't be a level. Weight in a distant band can pull a mark far out, and the centre too.", "Densities of states are of both spins, and are converged to about 5%, except beside narrow peaks and in dips. Those at the Fermi level are averaged over about 0.1 eV, so beside a steep edge they take in its tail.", "The rest of the states lies in shells that aren't named, such as most elements' outer s, or in no orbital, as between the atoms. Most metals' empty p shells aren't projected on, so their neighbours' counts and shares take in part of that weight.", "The d shells of Y and Sc are wide enough to take in part of the neighbours' states, so their weight in the filled states and at the Fermi level can be too high."], "caution": "The crystal's structure or ground state is in some doubt; see the notes after the results.", "values": {"filled_shells": {"Y 4d": {"electrons_per_atom": 2.1, "centre_eV": -1.8, "lower_mark_eV": -3.2, "upper_mark_eV": -0.3}, "Sc 3d": {"electrons_per_atom": 1.7, "centre_eV": -1.75, "lower_mark_eV": -3.1, "upper_mark_eV": -0.4}, "Ru 4d": {"electrons_per_atom": 7.5, "centre_eV": -2.13, "lower_mark_eV": -3.1, "upper_mark_eV": -1.2}}, "states_at_the_fermi_level_per_eV_per_atom": 0.38, "mean_states_per_eV_per_atom_in_ranges_from_the_fermi_level": {"−1.5 to 0 eV": 0.82, "−0.3 to 0 eV": 0.55, "0 to 0.3 eV": 0.28, "0 to 1.5 eV": 1.02}, "shares_at_the_fermi_level_percent": {"Y 4d": 37, "Sc 3d": 22, "Ru 4d": 16, "the rest": 24}, "states_at_the_fermi_level_per_eV_per_atom_of_its_element": {"Y 4d": 0.42, "Sc 3d": 0.26, "Ru 4d": 0.18}}, "structure": {"cell": {"a": 3.312, "c": 12.3}, "sites": [["Y", "2a", 0, 0, 0], ["Sc", "2a", 0, 0, 0.2573], ["Ru", "2a", 0, 0, 0.6419]], "relaxed_in": "r²SCAN", "starting_structure": "a calculated one from the Alexandria database"}, "ground_state": {"method": "r²SCAN", "program": "our DFT code", "energy_above_hull_meV_per_atom": 51, "magnetic_order": "none"}, "notes_on_the_results": {"notes": ["Within 1.5 eV of the Fermi level the density of states, per eV and atom and averaged over about 0.1 eV, is highest (1.66) at +1.10 eV. Within 1.5 eV of the Fermi level it is lowest (0.24) at +0.15 eV.", "The remaining notes are on the crystal's structure and ground state.", "Another structure of this formula, one from Alexandria in space group P-62m, lies 8 meV per atom below the crystal."]}, "run_times": {"this_property": ["Our DFT code, r²SCAN single point with density of states (3 atoms, 11×11×11 k-mesh, 21×21×21 k-mesh for the density of states): 74 s on 4 vCPUs (Intel Xeon)."]}}